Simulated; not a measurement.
{"formula": "SrCuIrO5", "space_group": "C2/c", "property": "magnetic ground state among collinear orders", "method": {"name": "r²SCAN+U (U = 3 eV on Cu)", "program": "dft", "known_error": "It can choose the wrong order, or give one to a crystal that really has none, and on three antiferromagnets of divalent Cu in our tests, r²SCAN with a U made the strongest coupling 1.3 to 1.9 times the measured one. Its competing phases and elements may have used one too. Put on one zero, their energies agreed within 0.13 meV per atom in nine of ten, but about one magnetic run in fifty ended in another state."}, "notes": ["The moments are spins alone, and a site's is that within a sphere whose radius is about 0.4 of its atom's shortest bond. That holds only a third to three quarters of a 4d or 5d ion's spin.", "A label such as O1 counts that element's sites, in the structure's order.", "The values with spin–orbit coupling rest on a further run, with no atom moved and the spins started along c. All the others leave it out.", "The magnetic orders were compared without spin–orbit coupling, which is strong on Ir, and can change which is lowest."], "caution": "Some of these results are doubtful; see the notes after them.", "structure": {"cell": {"a": 6.268, "b": 9.451, "c": 7.223, "beta": 108.06}, "sites": [["Sr", "4e", 0, 0.339, 0.25], ["Cu", "4e", 0, 0.6825, 0.25], ["Ir", "4a", 0, 0, 0], ["O", "4e", 0, 0.0732, 0.25], ["O", "8f", 0.0848, 0.188, 0.5892], ["O", "8f", 0.1894, 0.4486, 0.9444]], "relaxed_in": "r²SCAN+U (U = 3 eV on Cu)", "starting_structure": "a calculated one from the Alexandria database"}, "values": {"magnetic_order": "antiferromagnetic", "kind_of_order_is_decided_in_this_method": true, "net_moment_μB_per_formula_unit": 0.0, "site_moments_μB": {"Cu": [0.6, -0.6], "Ir": [1.01, -1.01], "O1": [0.2, -0.2], "O2": [0.09, -0.09], "O3": [0.28, -0.28]}, "with_spin_orbit": {"sizes_of_spin_moments_μB": {"Cu": 0.6, "Ir": 0.92, "O": {"from": 0.08, "to": 0.26}}}, "without_it_on_the_same_k_points": {"sizes_of_spin_moments_μB": {"Cu": 0.6, "Ir": 1.01, "O": {"from": 0.09, "to": 0.28}}}, "list_of_orders": [{"order": "the ground state's order (spins opposed in all of the Cu–Ir pairs at 3.48 Å, none at 3.55 Å, none of the Ir–Ir pairs at 3.61 Å and all of the Cu–Cu pairs at 4.14 Å)", "energy_meV_per_magnetic_atom": -56}, {"order": "spins opposed in half of the Cu–Ir pairs at 3.48 Å, none at 3.55 Å, all of the Ir–Ir pairs at 3.61 Å and half of the Cu–Cu pairs at 4.14 Å (0.4 to 0.9 μB on Ir)", "energy_meV_per_magnetic_atom": -30}, {"order": "spins opposed in half of the Cu–Ir pairs at 3.48 Å, half at 3.55 Å, all of the Ir–Ir pairs at 3.61 Å and none of the Cu–Cu pairs at 4.14 Å", "energy_meV_per_magnetic_atom": -30}, {"order": "Cu opposed to Ir (spins opposed in all of the Cu–Ir pairs at 3.48 Å, all at 3.55 Å, none of the Ir–Ir pairs at 3.61 Å and none of the Cu–Cu pairs at 4.14 Å)", "energy_meV_per_magnetic_atom": -28}, {"order": "parallel spins (0.5 μB on Ir)", "energy_meV_per_magnetic_atom": 0}]}, "ground_state": {"method": "r²SCAN+U", "program": "dft", "energy_above_hull_meV_per_atom": 49}, "notes_on_the_results": {"notes": ["By their coarse meshes of k-points, the list's energies can be several meV off.", "Spins are opposed in all of the Cu–Ir pairs at 3.50 Å and in none at 3.54 Å. The spins form alternating (1 0 −2) layers, 1.7 Å apart.", "This is the lowest state found from 18 collinear starts. The list's distances and energies, per Cu or Ir atom, are from rougher runs with fewer k-points, on the structure relaxed from parallel spins. With the two compared states relaxed and with the full k-points, this state lies 71 meV per Cu or Ir atom below parallel spins. The list leaves out further states, from −27 up.", "The electrons with a U may settle in several states, and this is the lowest that a search found in this cell.", "The crystal comes out as a metal with its U, which suits insulators: a U favours moments, and an order of charges or orbitals that would open a gap can be missed.", "Spin–orbit coupling takes the ground state's density of states at the Fermi level from 0.04 to 0.12 per eV per atom."]}}